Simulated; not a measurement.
{"formula": "C28H26N4S4", "space_group": "P-1", "property": "band gap", "method": {"name": "HSE06, without phonons or spin–orbit coupling, but for the values that name the coupling", "program": "dft", "known_error": ""}, "notes": ["HSE06's band edges were sought on its k-mesh, at points where the ground state's bands lie at or near their edges, and where its own levels pointed to a narrower gap. So a place that symmetry doesn't fix is usually taken from those bands, and is only rough.", "Coordinates of k are in the reciprocal axes of the conventional cell."], "values": {"band_gap_eV": 1.2, "gap_type": "indirect, but nearly direct", "valence_top_at": "zone-boundary point k = (−0.5, 0.5, 0.5)", "conduction_bottom_at": "near k = (−0.35, 0.21, 0.25)", "least_direct_gap_eV": 1.21, "least_direct_gap_at": "zone-boundary point k = (−0.5, 0.5, 0.5)", "band_gap_with_spin_orbit_eV": 1.2}, "structure": {"cell": {"a": 5.253, "b": 7.105, "c": 18.061, "alpha": 94.24, "beta": 95.89, "gamma": 111.01}, "sites": [["C", "2i", 0.0266, 0.5033, 0.2642], ["C", "2i", 0.0392, 0.5239, 0.8146], ["C", "2i", 0.1193, 0.0648, 0.9854], ["C", "2i", 0.1781, 0.579, 0.146], ["C", "2i", 0.1891, 0.3377, 0.5171], ["C", "2i", 0.2618, 0.1267, 0.1141], ["C", "2i", 0.2808, 0.1258, 0.6158], ["C", "2i", 0.2949, 0.6472, 0.8542], ["C", "2i", 0.332, 0.171, 0.0414], ["C", "2i", 0.3263, 0.1899, 0.5382], ["C", "2i", 0.4103, 0.9485, 0.7207], ["C", "2i", 0.4423, 0.192, 0.2537], ["C", "2i", 0.4308, 0.9874, 0.6395], ["C", "2i", 0.4645, 0.2259, 0.1735], ["H", "2i", 0.0303, 0.7233, 0.4779], ["H", "2i", 0.0596, 0.0491, 0.6177], ["H", "2i", 0.21, 0.3739, 0.4598], ["H", "2i", 0.1932, 0.8819, 0.7283], ["H", "2i", 0.2243, 0.123, 0.2602], ["H", "2i", 0.2794, 0.4802, 0.5546], ["H", "2i", 0.2502, 0.0545, 0.4969], ["H", "2i", 0.35, 0.2625, 0.6567], ["H", "2i", 0.3521, 0.9421, 0.3678], ["H", "2i", 0.3461, 0.8427, 0.6029], ["H", "2i", 0.452, 0.7401, 0.4633], ["H", "2i", 0.4751, 0.664, 0.7097], ["H", "2i", 0.4971, 0.0926, 0.7574], ["N", "2i", 0.0929, 0.5288, 0.3285], ["N", "2i", 0.3566, 0.6624, 0.1133], ["S", "2i", 0.0717, 0.0479, 0.888], ["S", "2i", 0.335, 0.6556, 0.9522]], "relaxed_in": "r²SCAN+rVV10", "starting_structure": "a measured one from the Crystallography Open Database"}, "ground_state": {"method": "r²SCAN+rVV10", "program": "dft", "energy_above_hull_meV_per_atom": 233, "band_gap_eV": 0.89, "magnetic_order": "none"}, "notes_on_the_results": {"notes": ["At their nearest, the two edges' k-points lie 0.28 Å⁻¹ apart.", "Spin–orbit coupling doesn't change the gap in r²SCAN on this structure, and so is taken not to change HSE06's."]}, "run_times": {"this_property": ["HSE06 single point with band energies (62 atoms, 20 k-points, bands at 8 k-points): 33 s on 32 vCPUs (Intel Xeon).", "r²SCAN single point, 2 runs (62 atoms): 13 s (20 k-points) and 17 s (70 k-points) on 16 vCPUs (AMD EPYC).", "r²SCAN single point with band energies, 2 runs (62 atoms, 40 k-points): 25 s (bands at 46 k-points) and 29 s (bands at 140 k-points) on 16 vCPUs (AMD EPYC).", "r²SCAN+SOC single point with band energies (62 atoms, 30 k-points, with a search for the band edges over many further k-points): 64 s on 16 vCPUs (AMD EPYC).", "Together these used 57 vCPU-minutes.", "Of these, the runs added for a study of the band edges with spin–orbit coupling (methods run: r²SCAN, r²SCAN+SOC) used 39 vCPU-minutes.", "A calculation may also rest on runs that weren't added for it."]}}